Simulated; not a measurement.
{"material": "amorphous Sc₀.₈Zr₀.₂O₁.₆ on GaN", "family": "amorphous insulators on GaN and silicon carbide", "design": {"channel": "GaN", "host": "Sc", "guest": "Zr", "share": 0.2, "nitrogen": 0}, "what": "one periodic stack of amorphous Sc₀.₈Zr₀.₂O₁.₆ and GaN(0001), with two interfaces", "formula": "Ga120Sc32Zr8H18N120O73", "method": "Quenched from the melt with the learned potential PET-MAD, and partly relaxed in r²SCAN with the channel's inner planes held. The barriers use this stack's line-up, HSE06 edges for the channel, and dielectric-dependent PBE0 edges for the vibrating glass. The channel is two mirrored halves, whose backs are capped with hydrogen and face each other across a gap.", "check_against_measurements": {"summary": "Barriers for holes were compared with 18 photoemission values from three groups, mostly of simple oxides on GaN. A change of insulator within one group's values was 0.63 eV off, against 1.03 eV for predicting no change, but among the metal oxides alone it was hardly better than predicting no change. Barriers for electrons failed the same check (1.6 eV off, no better than no change), and oxynitrides, the interface's own dipole and the other properties are unchecked.", "properties": {"barrier for holes": {"bar": "missed, with an error in a change of 0.63 eV, where 0.5 was allowed and predicting no change gives 1.03", "least_change_taken_as_resolved": "0.65 eV"}}, "failed": {"barrier for electrons": "an error in a change of 1.63 eV, against a bar of 0.50 and 1.60 for predicting no change"}}, "known_limit": "Against 12 measured cases on GaN and SiC, ten of this method's conduction edges were within about 0.8 eV, as often high as low. MgO's was about 3 eV too low, and that of an oxide of Al and Ti 1.5 eV too high. So a change in the barrier for electrons between insulators was no better than predicting none.", "caveats": ["By our own rule, a cell is partly crystallised if its cations' strongest Bragg peak is over half a perfect crystal's. Glassy ones have 0.15 to 0.4 of it, and some lie between.", "The hybrid's gaps of these glasses can miss those of real films by about 2 eV either way. Silica's is 9.9 eV against a measured 8.9 (Afanas'ev and Stesmans, 2000), and MgO's barriers on GaN are 2.3 eV for holes and 0.1 for electrons, against a measured 1.2 and 2.8 (Supardan and colleagues, 2019)."], "quench_ps": 13.8, "partly_crystallised": false, "strongest_bragg_peak_of_the_cations": 0.412, "barriers_ev": {"electrons": 1.551, "holes": 1.043}, "r2scan_gap_at_one_k_point_ev": 2.278, "largest_force_left_ev_angstrom": 0.086, "structure_from_learned_potential": {"lattice_angstrom": [[9.567, 5.524, 0.0], [-9.567, 5.524, 0.0], [0.0, 0.0, 44.31]], "sites_fractional": [["Ga", 0.0009, 0.4921, 0.6311], ["Ga", 0.1697, 0.8319, 0.631], ["Ga", 0.9997, 0.9967, 0.6324], ["Ga", 0.1692, 0.3291, 0.6334], ["Ga", 0.3347, 0.6583, 0.6334], ["Ga", 0.3388, 0.1666, 0.6319], ["Ga", 0.5014, 0.4949, 0.6338], ["Ga", 0.6688, 0.8283, 0.6334], ["Ga", 0.5034, 0.9968, 0.6332], ["Ga", 0.6685, 0.3273, 0.6347], ["Ga", 0.8344, 0.6617, 0.6308], ["Ga", 0.8327, 0.1596, 0.6338], ["N", 0.1694, 0.663, 0.6188], ["N", 0.3375, 0.998, 0.6184], ["N", 0.1683, 0.1627, 0.6187], ["N", 0.3356, 0.4939, 0.6184], ["N", 0.5013, 0.8278, 0.619], ["N", 0.505, 0.3321, 0.6186], ["N", 0.6666, 0.662, 0.6187], ["N", 0.8329, 0.995, 0.6187], ["N", 0.6693, 0.1629, 0.6187], ["N", 0.8334, 0.4933, 0.6183], ["N", 0.0008, 0.8308, 0.6178], ["N", 0.0001, 0.3251, 0.6185], ["Ga", 0.1675, 0.6661, 0.5745], ["Ga", 0.3346, 0.0002, 0.5744], ["Ga", 0.1669, 0.1665, 0.5746], ["Ga", 0.3339, 0.4992, 0.5746], ["Ga", 0.5002, 0.8326, 0.575], ["Ga", 0.5013, 0.3338, 0.5747], ["Ga", 0.6659, 0.6661, 0.5746], ["Ga", 0.833, 0.9995, 0.5746], ["Ga", 0.6672, 0.1666, 0.5748], ["Ga", 0.8327, 0.4983, 0.5744], ["Ga", 1.0, 0.8333, 0.574], ["Ga", 0.9999, 0.3314, 0.5745], ["N", 0.0, 0.5, 0.5602], ["N", 0.1667, 0.8333, 0.5602], ["N", 0.0, 0.0, 0.5602], ["N", 0.1667, 0.3333, 0.5602], ["N", 0.3333, 0.6667, 0.5602], ["N", 0.3333, 0.1667, 0.5602], ["N", 0.5, 0.5, 0.5602], ["N", 0.6667, 0.8333, 0.5602], ["N", 0.5, 0.0, 0.5602], ["N", 0.6667, 0.3333, 0.5602], ["N", 0.8333, 0.6667, 0.5602], ["N", 0.8333, 0.1667, 0.5602], ["Ga", 0.0, 0.5, 0.516], ["Ga", 0.1667, 0.8333, 0.516], ["Ga", 0.0, 0.0, 0.516], ["Ga", 0.1667, 0.3333, 0.516], ["Ga", 0.3333, 0.6667, 0.516], ["Ga", 0.3333, 0.1667, 0.516], ["Ga", 0.5, 0.5, 0.516], ["Ga", 0.6667, 0.8333, 0.516], ["Ga", 0.5, 0.0, 0.516], ["Ga", 0.6667, 0.3333, 0.516], ["Ga", 0.8333, 0.6667, 0.516], ["Ga", 0.8333, 0.1667, 0.516], ["N", 0.1667, 0.6667, 0.5015], ["N", 0.3333, 1.0, 0.5015], ["N", 0.1667, 0.1667, 0.5015], ["N", 0.3333, 0.5, 0.5015], ["N", 0.5, 0.8333, 0.5015], ["N", 0.5, 0.3333, 0.5015], ["N", 0.6667, 0.6667, 0.5015], ["N", 0.8333, 1.0, 0.5015], ["N", 0.6667, 0.1667, 0.5015], ["N", 0.8333, 0.5, 0.5015], ["N", 0.0, 0.8333, 0.5015], ["N", 1.0, 0.3333, 0.5015], ["Ga", 0.1667, 0.6667, 0.4574], ["Ga", 0.3333, 1.0, 0.4574], ["Ga", 0.1667, 0.1667, 0.4574], ["Ga", 0.3333, 0.5, 0.4574], ["Ga", 0.5, 0.8333, 0.4574], ["Ga", 0.5, 0.3333, 0.4574], ["Ga", 0.6667, 0.6667, 0.4574], ["Ga", 0.8333, 1.0, 0.4574], ["Ga", 0.6667, 0.1667, 0.4574], ["Ga", 0.8333, 0.5, 0.4574], ["Ga", 0.0, 0.8333, 0.4574], ["Ga", 1.0, 0.3333, 0.4574], ["N", 0.0, 0.5, 0.4429], ["N", 0.1667, 0.8333, 0.4429], ["N", 0.0, 0.0, 0.4429], ["N", 0.1667, 0.3333, 0.4429], ["N", 0.3333, 0.6667, 0.4429], ["N", 0.3333, 0.1667, 0.4429], ["N", 0.5, 0.5, 0.4429], ["N", 0.6667, 0.8333, 0.4429], ["N", 0.5, 0.0, 0.4429], ["N", 0.6667, 0.3333, 0.4429], ["N", 0.8333, 0.6667, 0.4429], ["N", 0.8333, 0.1667, 0.4429], ["Ga", 0.0, 0.5, 0.3988], ["Ga", 0.1667, 0.8333, 0.3988], ["Ga", 0.0, 0.0, 0.3988], ["Ga", 0.1667, 0.3333, 0.3988], ["Ga", 0.3333, 0.6667, 0.3988], ["Ga", 0.3333, 0.1667, 0.3988], ["Ga", 0.5, 0.5, 0.3988], ["Ga", 0.6667, 0.8333, 0.3988], ["Ga", 0.5, 0.0, 0.3988], ["Ga", 0.6667, 0.3333, 0.3988], ["Ga", 0.8333, 0.6667, 0.3988], ["Ga", 0.8333, 0.1667, 0.3988], ["N", 0.1667, 0.6667, 0.3843], ["N", 0.3333, 1.0, 0.3843], ["N", 0.1667, 0.1667, 0.3843], ["N", 0.3333, 0.5, 0.3843], ["N", 0.5, 0.8333, 0.3843], ["N", 0.5, 0.3333, 0.3843], ["N", 0.6667, 0.6667, 0.3843], ["N", 0.8333, 1.0, 0.3843], ["N", 0.6667, 0.1667, 0.3843], ["N", 0.8333, 0.5, 0.3843], ["N", 0.0, 0.8333, 0.3843], ["N", 1.0, 0.3333, 0.3843], ["H", 0.3333, 1.0, 0.3613], ["H", 0.1667, 0.1667, 0.3613], ["H", 0.3333, 0.5, 0.3613], ["H", 0.5, 0.8333, 0.3613], ["H", 0.6667, 0.6667, 0.3613], ["H", 0.6667, 0.1667, 0.3613], ["H", 0.8333, 0.5, 0.3613], ["H", 0.0, 0.8333, 0.3613], ["H", 1.0, 0.3333, 0.3613], ["Ga", 0.0053, 0.5071, 0.0006], ["Ga", 0.1688, 0.8384, 0.9993], ["Ga", 0.0021, 0.0011, 0.9987], ["Ga", 0.1668, 0.3383, 0.0012], ["Ga", 0.3377, 0.6757, 0.0008], ["Ga", 0.3372, 0.1732, 0.9993], ["Ga", 0.4991, 0.5067, 0.9984], ["Ga", 0.6686, 0.8383, 0.9988], ["Ga", 0.5029, 0.0083, 0.9993], ["Ga", 0.6725, 0.3401, 0.0021], ["Ga", 0.8346, 0.6696, 0.9987], ["Ga", 0.8331, 0.1691, 0.0007], ["N", 0.1706, 0.674, 0.015], ["N", 0.3359, 0.0063, 0.0136], ["N", 0.1685, 0.1689, 0.0137], ["N", 0.3335, 0.5055, 0.0147], ["N", 0.5058, 0.8432, 0.0143], ["N", 0.5023, 0.3406, 0.0136], ["N", 0.6674, 0.6703, 0.0131], ["N", 0.8365, 0.002, 0.0141], ["N", 0.6687, 0.1713, 0.0152], ["N", 0.838, 0.5072, 0.015], ["N", 0.0007, 0.8355, 0.0137], ["N", 0.9996, 0.3371, 0.0146], ["Ga", 0.1673, 0.6679, 0.0587], ["Ga", 0.3338, 0.0008, 0.0581], ["Ga", 0.1668, 0.1663, 0.0582], ["Ga", 0.3337, 0.5009, 0.0586], ["Ga", 0.5014, 0.8352, 0.0584], ["Ga", 0.4999, 0.3345, 0.0582], ["Ga", 0.6669, 0.6671, 0.0578], ["Ga", 0.8338, 0.9996, 0.0582], ["Ga", 0.6669, 0.1668, 0.0589], ["Ga", 0.8344, 0.5015, 0.0588], ["Ga", 1.0, 0.8335, 0.0581], ["Ga", 0.9998, 0.3338, 0.0587], ["N", 0.0, 0.5, 0.0731], ["N", 0.1667, 0.8333, 0.0731], ["N", 0.0, 0.0, 0.0731], ["N", 0.1667, 0.3333, 0.0731], ["N", 0.3333, 0.6667, 0.0731], ["N", 0.3333, 0.1667, 0.0731], ["N", 0.5, 0.5, 0.0731], ["N", 0.6667, 0.8333, 0.0731], ["N", 0.5, 0.0, 0.0731], ["N", 0.6667, 0.3333, 0.0731], ["N", 0.8333, 0.6667, 0.0731], ["N", 0.8333, 0.1667, 0.0731], ["Ga", 0.0, 0.5, 0.1172], ["Ga", 0.1667, 0.8333, 0.1172], ["Ga", 0.0, 0.0, 0.1172], ["Ga", 0.1667, 0.3333, 0.1172], ["Ga", 0.3333, 0.6667, 0.1172], ["Ga", 0.3333, 0.1667, 0.1172], ["Ga", 0.5, 0.5, 0.1172], ["Ga", 0.6667, 0.8333, 0.1172], ["Ga", 0.5, 0.0, 0.1172], ["Ga", 0.6667, 0.3333, 0.1172], ["Ga", 0.8333, 0.6667, 0.1172], ["Ga", 0.8333, 0.1667, 0.1172], ["N", 0.1667, 0.6667, 0.1317], ["N", 0.3333, 1.0, 0.1317], ["N", 0.1667, 0.1667, 0.1317], ["N", 0.3333, 0.5, 0.1317], ["N", 0.5, 0.8333, 0.1317], ["N", 0.5, 0.3333, 0.1317], ["N", 0.6667, 0.6667, 0.1317], ["N", 0.8333, 1.0, 0.1317], ["N", 0.6667, 0.1667, 0.1317], ["N", 0.8333, 0.5, 0.1317], ["N", 0.0, 0.8333, 0.1317], ["N", 1.0, 0.3333, 0.1317], ["Ga", 0.1667, 0.6667, 0.1758], ["Ga", 0.3333, 1.0, 0.1758], ["Ga", 0.1667, 0.1667, 0.1758], ["Ga", 0.3333, 0.5, 0.1758], ["Ga", 0.5, 0.8333, 0.1758], ["Ga", 0.5, 0.3333, 0.1758], ["Ga", 0.6667, 0.6667, 0.1758], ["Ga", 0.8333, 1.0, 0.1758], ["Ga", 0.6667, 0.1667, 0.1758], ["Ga", 0.8333, 0.5, 0.1758], ["Ga", 0.0, 0.8333, 0.1758], ["Ga", 1.0, 0.3333, 0.1758], ["N", 0.0, 0.5, 0.1903], ["N", 0.1667, 0.8333, 0.1903], ["N", 0.0, 0.0, 0.1903], ["N", 0.1667, 0.3333, 0.1903], ["N", 0.3333, 0.6667, 0.1903], ["N", 0.3333, 0.1667, 0.1903], ["N", 0.5, 0.5, 0.1903], ["N", 0.6667, 0.8333, 0.1903], ["N", 0.5, 0.0, 0.1903], ["N", 0.6667, 0.3333, 0.1903], ["N", 0.8333, 0.6667, 0.1903], ["N", 0.8333, 0.1667, 0.1903], ["Ga", 0.0, 0.5, 0.2345], ["Ga", 0.1667, 0.8333, 0.2345], ["Ga", 0.0, 0.0, 0.2345], ["Ga", 0.1667, 0.3333, 0.2345], ["Ga", 0.3333, 0.6667, 0.2345], ["Ga", 0.3333, 0.1667, 0.2345], ["Ga", 0.5, 0.5, 0.2345], ["Ga", 0.6667, 0.8333, 0.2345], ["Ga", 0.5, 0.0, 0.2345], ["Ga", 0.6667, 0.3333, 0.2345], ["Ga", 0.8333, 0.6667, 0.2345], ["Ga", 0.8333, 0.1667, 0.2345], ["N", 0.1667, 0.6667, 0.2489], ["N", 0.3333, 1.0, 0.2489], ["N", 0.1667, 0.1667, 0.2489], ["N", 0.3333, 0.5, 0.2489], ["N", 0.5, 0.8333, 0.2489], ["N", 0.5, 0.3333, 0.2489], ["N", 0.6667, 0.6667, 0.2489], ["N", 0.8333, 1.0, 0.2489], ["N", 0.6667, 0.1667, 0.2489], ["N", 0.8333, 0.5, 0.2489], ["N", 0.0, 0.8333, 0.2489], ["N", 1.0, 0.3333, 0.2489], ["H", 0.3333, 1.0, 0.2719], ["H", 0.1667, 0.1667, 0.2719], ["H", 0.3333, 0.5, 0.2719], ["H", 0.5, 0.8333, 0.2719], ["H", 0.6667, 0.6667, 0.2719], ["H", 0.6667, 0.1667, 0.2719], ["H", 0.8333, 0.5, 0.2719], ["H", 0.0, 0.8333, 0.2719], ["H", 1.0, 0.3333, 0.2719], ["O", 0.1625, 0.4652, 0.7283], ["Zr", 0.5287, 0.8025, 0.7628], ["O", 0.6818, 0.8202, 0.676], ["O", 0.3431, 0.6628, 0.7848], ["O", 0.8255, 0.147, 0.9592], ["O", 0.0867, 0.0524, 0.8536], ["Sc", 0.1991, 0.0275, 0.8204], ["O", 0.0093, 0.9157, 0.7953], ["O", 0.8375, 0.6509, 0.6725], ["O", 0.9007, 0.3726, 0.849], ["O", 0.3706, 0.1111, 0.9001], ["O", 0.1543, 0.1667, 0.9104], ["Sc", 0.4677, 0.6697, 0.9303], ["O", 0.0021, 0.4889, 0.6729], ["O", 0.368, 0.8006, 0.7325], ["Sc", 0.3111, 0.2767, 0.7699], ["Sc", 0.6255, 0.5789, 0.7648], ["O", 0.9342, 0.6837, 0.8381], ["Sc", 0.1878, 0.6746, 0.9335], ["Sc", 0.494, 0.8189, 0.696], ["O", 0.8365, 0.1499, 0.6764], ["O", 0.5045, 0.1472, 0.7266], ["O", 0.1403, 0.3165, 0.8579], ["Sc", 0.9936, 0.173, 0.9367], ["O", 0.2628, 0.9094, 0.8428], ["Sc", 0.6855, 0.6472, 0.6986], ["O", 0.3574, 0.6465, 0.6744], ["Zr", 0.9764, 0.268, 0.7682], ["Sc", 0.6644, 0.1514, 0.7032], ["O", 0.0009, 0.9923, 0.9558], ["O", 0.6838, 0.403, 0.9046], ["O", 0.6621, 0.7616, 0.785], ["O", 0.0026, 0.845, 0.9036], ["Sc", 0.6561, 0.043, 0.8178], ["O", 0.6607, 0.957, 0.7257], ["Sc", 0.8264, 0.7641, 0.8174], ["O", 0.5215, 0.8529, 0.9038], ["O", 0.5258, 0.0492, 0.9573], ["Sc", 0.822, 0.4506, 0.7518], ["O", 0.6529, 0.6932, 0.9055], ["O", 0.1367, 0.2598, 0.7835], ["O", 0.8134, 0.1325, 0.7889], ["Sc", 0.176, 0.012, 0.6921], ["O", 0.8426, 0.3077, 0.7279], ["Sc", 0.3181, 0.3437, 0.9353], ["O", 0.3418, 0.1668, 0.6736], ["Sc", 0.2724, 0.2473, 0.87], ["O", 0.6766, 0.4258, 0.8445], ["Zr", 0.9641, 0.1269, 0.8688], ["Zr", 0.8492, 0.9843, 0.7067], ["Sc", 0.6504, 0.8361, 0.8722], ["O", 0.0083, 0.5777, 0.9012], ["O", 0.3425, 0.1159, 0.7827], ["O", 0.3538, 0.3305, 0.7265], ["Sc", 0.1805, 0.6237, 0.7555], ["O", 0.6636, 0.837, 0.9563], ["O", 0.8286, 0.9876, 0.905], ["Sc", 0.006, 0.3311, 0.6984], ["O", 0.4241, 0.4092, 0.8938], ["O", 0.2635, 0.5613, 0.9093], ["Sc", 0.832, 0.8234, 0.9308], ["O", 0.6748, 0.493, 0.7276], ["O", 0.7204, 0.3569, 0.7887], ["O", 0.156, 0.3219, 0.9596], ["O", 0.3519, 0.7077, 0.96], ["O", 0.4928, 0.4191, 0.7875], ["Sc", 0.0048, 0.6539, 0.6899], ["Sc", 0.6632, 0.0042, 0.9334], ["O", 0.9985, 0.4693, 0.7794], ["Zr", 0.5385, 0.2124, 0.9321], ["O", 0.5115, 0.4885, 0.6762], ["O", 0.7842, 0.0062, 0.8457], ["O", 0.0012, 0.001, 0.6747], ["O", 0.1786, 0.8524, 0.9576], ["O", 0.0071, 0.6398, 0.7341], ["Sc", 0.0976, 0.4577, 0.8785], ["O", 0.8629, 0.8223, 0.7265], ["Sc", 0.6199, 0.5278, 0.8782], ["O", 0.1654, 0.6296, 0.8466], ["Sc", 0.5011, 0.3072, 0.7028], ["O", 0.6505, 0.2955, 0.6758], ["O", 0.1551, 0.8359, 0.673], ["Sc", 0.4315, 0.9695, 0.8792], ["O", 0.5843, 0.1479, 0.841], ["Zr", 0.3071, 0.7709, 0.8198], ["O", 0.5243, 0.9872, 0.6742], ["O", 0.8329, 0.6664, 0.9562], ["Sc", 0.5409, 0.2864, 0.8135], ["Sc", 0.8528, 0.514, 0.9362], ["O", 0.2469, 0.8426, 0.902], ["O", 0.1891, 0.7985, 0.7805], ["Sc", 0.8788, 0.4913, 0.8188], ["Sc", 0.7225, 0.2959, 0.8708], ["O", 0.3534, 0.1901, 0.9557], ["O", 0.1723, 0.3438, 0.6747], ["O", 0.9766, 0.1601, 0.728], ["O", 0.4986, 0.9492, 0.7851], ["Zr", 0.1793, 0.9813, 0.9249], ["O", 0.6725, 0.6932, 0.8478], ["O", 0.9608, 0.267, 0.9003], ["O", 0.5271, 0.6527, 0.7292], ["O", 0.0165, 0.5319, 0.9594], ["Sc", 0.0764, 0.7428, 0.8722], ["Sc", 0.3675, 0.9866, 0.7546], ["O", 0.1776, 0.9569, 0.7338], ["O", 0.8294, 0.6399, 0.78], ["O", 0.4667, 0.5106, 0.957], ["O", 0.3542, 0.219, 0.8342], ["Zr", 0.012, 0.8123, 0.7594], ["Sc", 0.3289, 0.4773, 0.7031], ["O", 0.6896, 0.3523, 0.9605], ["O", 0.6227, 0.1292, 0.9021], ["O", 0.4913, 0.8604, 0.844]]}, "structure_after_r2scan": {"lattice_angstrom": [[9.567, 5.524, 0.0], [-9.567, 5.524, 0.0], [0.0, 0.0, 44.31]], "sites_fractional": [["Ga", 0.999, 0.4935, 0.6316], ["Ga", 0.1678, 0.8329, 0.6316], ["Ga", 0.9975, 0.9975, 0.6328], ["Ga", 0.1672, 0.3299, 0.6339], ["Ga", 0.3332, 0.6593, 0.6337], ["Ga", 0.3367, 0.1672, 0.6325], ["Ga", 0.4991, 0.4953, 0.6341], ["Ga", 0.6667, 0.8292, 0.6337], ["Ga", 0.5019, 0.9979, 0.6333], ["Ga", 0.6664, 0.3282, 0.6351], ["Ga", 0.8321, 0.6628, 0.6312], ["Ga", 0.8309, 0.1609, 0.6342], ["N", 0.1679, 0.664, 0.6191], ["N", 0.3357, 0.9988, 0.6187], ["N", 0.1665, 0.1635, 0.619], ["N", 0.3337, 0.4945, 0.6187], ["N", 0.4998, 0.8288, 0.6192], ["N", 0.503, 0.3324, 0.6189], ["N", 0.6645, 0.6627, 0.6189], ["N", 0.8311, 0.996, 0.619], ["N", 0.6679, 0.1642, 0.6189], ["N", 0.8316, 0.4945, 0.6186], ["N", 0.9992, 0.8317, 0.618], ["N", 0.9986, 0.3266, 0.6189], ["Ga", 0.1674, 0.6664, 0.5747], ["Ga", 0.3343, 0.0003, 0.5746], ["Ga", 0.1667, 0.1667, 0.5749], ["Ga", 0.3336, 0.4992, 0.5749], ["Ga", 0.5001, 0.8328, 0.5751], ["Ga", 0.5011, 0.3338, 0.5749], ["Ga", 0.6657, 0.6661, 0.5747], ["Ga", 0.8328, 0.9996, 0.5748], ["Ga", 0.6671, 0.1668, 0.575], ["Ga", 0.8324, 0.4984, 0.5746], ["Ga", 0.9998, 0.8335, 0.5742], ["Ga", 0.9997, 0.3317, 0.5748], ["N", 0.0, 0.5, 0.5602], ["N", 0.1667, 0.8333, 0.5602], ["N", 0.0, 0.0, 0.5602], ["N", 0.1667, 0.3333, 0.5602], ["N", 0.3333, 0.6667, 0.5602], ["N", 0.3333, 0.1667, 0.5602], ["N", 0.5, 0.5, 0.5602], ["N", 0.6667, 0.8333, 0.5602], ["N", 0.5, 0.0, 0.5602], ["N", 0.6667, 0.3333, 0.5602], ["N", 0.8333, 0.6667, 0.5602], ["N", 0.8333, 0.1667, 0.5602], ["Ga", 0.0, 0.5, 0.516], ["Ga", 0.1667, 0.8333, 0.516], ["Ga", 0.0, 0.0, 0.516], ["Ga", 0.1667, 0.3333, 0.516], ["Ga", 0.3333, 0.6667, 0.516], ["Ga", 0.3333, 0.1667, 0.516], ["Ga", 0.5, 0.5, 0.516], ["Ga", 0.6667, 0.8333, 0.516], ["Ga", 0.5, 0.0, 0.516], ["Ga", 0.6667, 0.3333, 0.516], ["Ga", 0.8333, 0.6667, 0.516], ["Ga", 0.8333, 0.1667, 0.516], ["N", 0.1667, 0.6667, 0.5015], ["N", 0.3333, 1.0, 0.5015], ["N", 0.1667, 0.1667, 0.5015], ["N", 0.3333, 0.5, 0.5015], ["N", 0.5, 0.8333, 0.5015], ["N", 0.5, 0.3333, 0.5015], ["N", 0.6667, 0.6667, 0.5015], ["N", 0.8333, 1.0, 0.5015], ["N", 0.6667, 0.1667, 0.5015], ["N", 0.8333, 0.5, 0.5015], ["N", 0.0, 0.8333, 0.5015], ["N", 1.0, 0.3333, 0.5015], ["Ga", 0.1667, 0.6667, 0.4574], ["Ga", 0.3333, 1.0, 0.4574], ["Ga", 0.1667, 0.1667, 0.4574], ["Ga", 0.3333, 0.5, 0.4574], ["Ga", 0.5, 0.8333, 0.4574], ["Ga", 0.5, 0.3333, 0.4574], ["Ga", 0.6667, 0.6667, 0.4574], ["Ga", 0.8333, 1.0, 0.4574], ["Ga", 0.6667, 0.1667, 0.4574], ["Ga", 0.8333, 0.5, 0.4574], ["Ga", 0.0, 0.8333, 0.4574], ["Ga", 1.0, 0.3333, 0.4574], ["N", 0.0, 0.5, 0.4429], ["N", 0.1667, 0.8333, 0.4429], ["N", 0.0, 0.0, 0.4429], ["N", 0.1667, 0.3333, 0.4429], ["N", 0.3333, 0.6667, 0.4429], ["N", 0.3333, 0.1667, 0.4429], ["N", 0.5, 0.5, 0.4429], ["N", 0.6667, 0.8333, 0.4429], ["N", 0.5, 0.0, 0.4429], ["N", 0.6667, 0.3333, 0.4429], ["N", 0.8333, 0.6667, 0.4429], ["N", 0.8333, 0.1667, 0.4429], ["Ga", 0.0, 0.5, 0.3988], ["Ga", 0.1667, 0.8333, 0.3988], ["Ga", 0.0, 0.0, 0.3988], ["Ga", 0.1667, 0.3333, 0.3988], ["Ga", 0.3333, 0.6667, 0.3988], ["Ga", 0.3333, 0.1667, 0.3988], ["Ga", 0.5, 0.5, 0.3988], ["Ga", 0.6667, 0.8333, 0.3988], ["Ga", 0.5, 0.0, 0.3988], ["Ga", 0.6667, 0.3333, 0.3988], ["Ga", 0.8333, 0.6667, 0.3988], ["Ga", 0.8333, 0.1667, 0.3988], ["N", 0.1667, 0.6667, 0.3843], ["N", 0.3333, 1.0, 0.3843], ["N", 0.1667, 0.1667, 0.3843], ["N", 0.3333, 0.5, 0.3843], ["N", 0.5, 0.8333, 0.3843], ["N", 0.5, 0.3333, 0.3843], ["N", 0.6667, 0.6667, 0.3843], ["N", 0.8333, 1.0, 0.3843], ["N", 0.6667, 0.1667, 0.3843], ["N", 0.8333, 0.5, 0.3843], ["N", 0.0, 0.8333, 0.3843], ["N", 1.0, 0.3333, 0.3843], ["H", 0.3333, 1.0, 0.3613], ["H", 0.1667, 0.1667, 0.3613], ["H", 0.3333, 0.5, 0.3613], ["H", 0.5, 0.8333, 0.3613], ["H", 0.6667, 0.6667, 0.3613], ["H", 0.6667, 0.1667, 0.3613], ["H", 0.8333, 0.5, 0.3613], ["H", 0.0, 0.8333, 0.3613], ["H", 1.0, 0.3333, 0.3613], ["Ga", 0.002, 0.5055, 0.0009], ["Ga", 0.1661, 0.8368, 0.9996], ["Ga", 0.9992, 0.9994, 0.9988], ["Ga", 0.1639, 0.3363, 0.0013], ["Ga", 0.3345, 0.6738, 0.0009], ["Ga", 0.3346, 0.1716, 0.9997], ["Ga", 0.496, 0.505, 0.9984], ["Ga", 0.6656, 0.8367, 0.9989], ["Ga", 0.5005, 0.0068, 0.9995], ["Ga", 0.6696, 0.3383, 0.0023], ["Ga", 0.8317, 0.6682, 0.9991], ["Ga", 0.8304, 0.1672, 0.0008], ["N", 0.1678, 0.6725, 0.0151], ["N", 0.3336, 0.0048, 0.0139], ["N", 0.166, 0.1672, 0.0139], ["N", 0.3308, 0.5039, 0.0148], ["N", 0.5029, 0.8414, 0.0143], ["N", 0.4999, 0.3394, 0.0138], ["N", 0.6644, 0.6688, 0.0133], ["N", 0.834, 0.0005, 0.0142], ["N", 0.6665, 0.1699, 0.0154], ["N", 0.8351, 0.5057, 0.0152], ["N", 0.9982, 0.8342, 0.014], ["N", 0.9969, 0.3356, 0.0147], ["Ga", 0.167, 0.6677, 0.0587], ["Ga", 0.3336, 0.0006, 0.0582], ["Ga", 0.1664, 0.166, 0.0582], ["Ga", 0.3334, 0.5007, 0.0585], ["Ga", 0.5011, 0.835, 0.0583], ["Ga", 0.4996, 0.3345, 0.0582], ["Ga", 0.6664, 0.6669, 0.0578], ["Ga", 0.8336, 0.9995, 0.0582], ["Ga", 0.6666, 0.1666, 0.0589], ["Ga", 0.8341, 0.5015, 0.0588], ["Ga", 0.9997, 0.8333, 0.0581], ["Ga", 0.9994, 0.3336, 0.0586], ["N", 0.0, 0.5, 0.0731], ["N", 0.1667, 0.8333, 0.0731], ["N", 0.0, 0.0, 0.0731], ["N", 0.1667, 0.3333, 0.0731], ["N", 0.3333, 0.6667, 0.0731], ["N", 0.3333, 0.1667, 0.0731], ["N", 0.5, 0.5, 0.0731], ["N", 0.6667, 0.8333, 0.0731], ["N", 0.5, 0.0, 0.0731], ["N", 0.6667, 0.3333, 0.0731], ["N", 0.8333, 0.6667, 0.0731], ["N", 0.8333, 0.1667, 0.0731], ["Ga", 0.0, 0.5, 0.1172], ["Ga", 0.1667, 0.8333, 0.1172], ["Ga", 0.0, 0.0, 0.1172], ["Ga", 0.1667, 0.3333, 0.1172], ["Ga", 0.3333, 0.6667, 0.1172], ["Ga", 0.3333, 0.1667, 0.1172], ["Ga", 0.5, 0.5, 0.1172], ["Ga", 0.6667, 0.8333, 0.1172], ["Ga", 0.5, 0.0, 0.1172], ["Ga", 0.6667, 0.3333, 0.1172], ["Ga", 0.8333, 0.6667, 0.1172], ["Ga", 0.8333, 0.1667, 0.1172], ["N", 0.1667, 0.6667, 0.1317], ["N", 0.3333, 1.0, 0.1317], ["N", 0.1667, 0.1667, 0.1317], ["N", 0.3333, 0.5, 0.1317], ["N", 0.5, 0.8333, 0.1317], ["N", 0.5, 0.3333, 0.1317], ["N", 0.6667, 0.6667, 0.1317], ["N", 0.8333, 1.0, 0.1317], ["N", 0.6667, 0.1667, 0.1317], ["N", 0.8333, 0.5, 0.1317], ["N", 0.0, 0.8333, 0.1317], ["N", 1.0, 0.3333, 0.1317], ["Ga", 0.1667, 0.6667, 0.1758], ["Ga", 0.3333, 1.0, 0.1758], ["Ga", 0.1667, 0.1667, 0.1758], ["Ga", 0.3333, 0.5, 0.1758], ["Ga", 0.5, 0.8333, 0.1758], ["Ga", 0.5, 0.3333, 0.1758], ["Ga", 0.6667, 0.6667, 0.1758], ["Ga", 0.8333, 1.0, 0.1758], ["Ga", 0.6667, 0.1667, 0.1758], ["Ga", 0.8333, 0.5, 0.1758], ["Ga", 0.0, 0.8333, 0.1758], ["Ga", 1.0, 0.3333, 0.1758], ["N", 0.0, 0.5, 0.1903], ["N", 0.1667, 0.8333, 0.1903], ["N", 0.0, 0.0, 0.1903], ["N", 0.1667, 0.3333, 0.1903], ["N", 0.3333, 0.6667, 0.1903], ["N", 0.3333, 0.1667, 0.1903], ["N", 0.5, 0.5, 0.1903], ["N", 0.6667, 0.8333, 0.1903], ["N", 0.5, 0.0, 0.1903], ["N", 0.6667, 0.3333, 0.1903], ["N", 0.8333, 0.6667, 0.1903], ["N", 0.8333, 0.1667, 0.1903], ["Ga", 0.0, 0.5, 0.2345], ["Ga", 0.1667, 0.8333, 0.2345], ["Ga", 0.0, 0.0, 0.2345], ["Ga", 0.1667, 0.3333, 0.2345], ["Ga", 0.3333, 0.6667, 0.2345], ["Ga", 0.3333, 0.1667, 0.2345], ["Ga", 0.5, 0.5, 0.2345], ["Ga", 0.6667, 0.8333, 0.2345], ["Ga", 0.5, 0.0, 0.2345], ["Ga", 0.6667, 0.3333, 0.2345], ["Ga", 0.8333, 0.6667, 0.2345], ["Ga", 0.8333, 0.1667, 0.2345], ["N", 0.1667, 0.6667, 0.2489], ["N", 0.3333, 1.0, 0.2489], ["N", 0.1667, 0.1667, 0.2489], ["N", 0.3333, 0.5, 0.2489], ["N", 0.5, 0.8333, 0.2489], ["N", 0.5, 0.3333, 0.2489], ["N", 0.6667, 0.6667, 0.2489], ["N", 0.8333, 1.0, 0.2489], ["N", 0.6667, 0.1667, 0.2489], ["N", 0.8333, 0.5, 0.2489], ["N", 0.0, 0.8333, 0.2489], ["N", 1.0, 0.3333, 0.2489], ["H", 0.3333, 1.0, 0.2719], ["H", 0.1667, 0.1667, 0.2719], ["H", 0.3333, 0.5, 0.2719], ["H", 0.5, 0.8333, 0.2719], ["H", 0.6667, 0.6667, 0.2719], ["H", 0.6667, 0.1667, 0.2719], ["H", 0.8333, 0.5, 0.2719], ["H", 0.0, 0.8333, 0.2719], ["H", 1.0, 0.3333, 0.2719], ["O", 0.1547, 0.467, 0.7286], ["Zr", 0.5188, 0.8023, 0.7627], ["O", 0.6744, 0.8221, 0.6764], ["O", 0.3335, 0.6631, 0.7847], ["O", 0.8198, 0.1423, 0.9596], ["O", 0.0783, 0.0491, 0.8544], ["Sc", 0.1907, 0.0246, 0.8209], ["O", 0.9999, 0.9146, 0.7958], ["O", 0.8313, 0.6541, 0.6729], ["O", 0.8926, 0.3741, 0.8494], ["O", 0.3627, 0.1041, 0.9013], ["O", 0.1476, 0.1629, 0.9107], ["Sc", 0.4575, 0.6638, 0.93], ["O", 0.9952, 0.4906, 0.6734], ["O", 0.3594, 0.8028, 0.7327], ["Sc", 0.3015, 0.2765, 0.7701], ["Sc", 0.6145, 0.5782, 0.7649], ["O", 0.9222, 0.6827, 0.8388], ["Sc", 0.1788, 0.6693, 0.9334], ["Sc", 0.4862, 0.8219, 0.6962], ["O", 0.8307, 0.152, 0.6767], ["O", 0.4986, 0.1498, 0.7271], ["O", 0.1284, 0.3122, 0.8581], ["Sc", 0.9867, 0.1694, 0.9363], ["O", 0.254, 0.9071, 0.8436], ["Sc", 0.678, 0.6496, 0.6988], ["O", 0.3519, 0.6485, 0.6748], ["Zr", 0.9684, 0.2711, 0.7682], ["Sc", 0.658, 0.1541, 0.7034], ["O", 0.9938, 0.9884, 0.9562], ["O", 0.6748, 0.3994, 0.905], ["O", 0.6503, 0.7611, 0.7855], ["O", 0.9924, 0.8384, 0.9043], ["Sc", 0.648, 0.0406, 0.8177], ["O", 0.6526, 0.9581, 0.7259], ["Sc", 0.8154, 0.7632, 0.8173], ["O", 0.5117, 0.8483, 0.9044], ["O", 0.5212, 0.0463, 0.9578], ["Sc", 0.8137, 0.4532, 0.752], ["O", 0.6431, 0.6888, 0.9057], ["O", 0.1294, 0.2654, 0.7839], ["O", 0.8071, 0.1357, 0.7894], ["Sc", 0.1697, 0.0136, 0.6925], ["O", 0.836, 0.3097, 0.7284], ["Sc", 0.3109, 0.3383, 0.9355], ["O", 0.3356, 0.1688, 0.6741], ["Sc", 0.2609, 0.2455, 0.87], ["O", 0.6677, 0.4235, 0.845], ["Zr", 0.9531, 0.1214, 0.8689], ["Zr", 0.8415, 0.9868, 0.7067], ["Sc", 0.6378, 0.8306, 0.8719], ["O", 0.9993, 0.574, 0.9016], ["O", 0.3345, 0.1165, 0.7834], ["O", 0.3488, 0.3338, 0.7271], ["Sc", 0.1718, 0.6266, 0.7555], ["O", 0.6569, 0.834, 0.9566], ["O", 0.8202, 0.9842, 0.9054], ["Sc", 0.9994, 0.3331, 0.6986], ["O", 0.4154, 0.4044, 0.8944], ["O", 0.2538, 0.5561, 0.9095], ["Sc", 0.8222, 0.8187, 0.9309], ["O", 0.6672, 0.4953, 0.7279], ["O", 0.7122, 0.3591, 0.7888], ["O", 0.1489, 0.3155, 0.96], ["O", 0.3427, 0.7014, 0.9602], ["O", 0.4827, 0.4183, 0.788], ["Sc", 0.9972, 0.6554, 0.6902], ["Sc", 0.6568, 0.0013, 0.9332], ["O", 0.9901, 0.4725, 0.7797], ["Zr", 0.5322, 0.2086, 0.9322], ["O", 0.5055, 0.4902, 0.6766], ["O", 0.7736, 0.9992, 0.8456], ["O", 0.9956, 0.0024, 0.675], ["O", 0.1713, 0.8494, 0.9582], ["O", 0.9989, 0.6429, 0.7344], ["Sc", 0.0871, 0.4544, 0.878], ["O", 0.8549, 0.8252, 0.7271], ["Sc", 0.6105, 0.5233, 0.8784], ["O", 0.1568, 0.6289, 0.8468], ["Sc", 0.4953, 0.3102, 0.7031], ["O", 0.6462, 0.2991, 0.6763], ["O", 0.1492, 0.837, 0.6734], ["Sc", 0.4205, 0.9633, 0.8799], ["O", 0.5781, 0.1472, 0.8407], ["Zr", 0.298, 0.7704, 0.8197], ["O", 0.5181, 0.9903, 0.6744], ["O", 0.8247, 0.6629, 0.9568], ["Sc", 0.5322, 0.2849, 0.8137], ["Sc", 0.8445, 0.5108, 0.9363], ["O", 0.2368, 0.8365, 0.9023], ["O", 0.1805, 0.8006, 0.7809], ["Sc", 0.8703, 0.4925, 0.8189], ["Sc", 0.713, 0.2931, 0.8707], ["O", 0.3486, 0.1875, 0.9565], ["O", 0.1659, 0.3449, 0.6752], ["O", 0.9681, 0.1609, 0.7284], ["O", 0.489, 0.9478, 0.7855], ["Zr", 0.1699, 0.976, 0.9252], ["O", 0.6614, 0.6885, 0.8481], ["O", 0.9517, 0.2631, 0.9004], ["O", 0.5184, 0.653, 0.7295], ["O", 0.0084, 0.5294, 0.9598], ["Sc", 0.0666, 0.7393, 0.8724], ["Sc", 0.3596, 0.9884, 0.7549], ["O", 0.1705, 0.9616, 0.7345], ["O", 0.8196, 0.6406, 0.7803], ["O", 0.4593, 0.5059, 0.9573], ["O", 0.3467, 0.2141, 0.8354], ["Zr", 0.0029, 0.8146, 0.7594], ["Sc", 0.322, 0.4789, 0.7036], ["O", 0.6837, 0.3483, 0.9608], ["O", 0.6148, 0.1255, 0.9023], ["O", 0.481, 0.8575, 0.8444]]}, "definitions": "The barrier for holes is the channel's valence edge less the insulator's, and that for electrons is the insulator's conduction edge less the channel's. By our own rule, the glass's valence edge passes over one filled level for every 20 anions, which in oxides usually puts it 0.2 to 0.7 eV under the highest, and with nitrogen can put it further. Its conduction edge passes over up to as many empty levels that are spread over fewer than ten atoms.", "run_times": ["r²SCAN and HSE06 on the channel's crystal (4 atoms): 11 s on 16 vCPUs (Intel Xeon).", "melt, quench and vibrations of the glass with PET-MAD, 6 runs (104 atoms): 4,457 to 4,699 s each on 4 vCPUs (AMD EPYC).", "r²SCAN relaxation of the glass in the DFT code, 6 runs (104 atoms): 127 to 470 s each on 16 vCPUs (AMD EPYC, Intel Xeon).", "levels of the glass in the DFT code, once with HSE06 and twice with dielectric-dependent PBE0, 6 runs (104 atoms): 220 to 714 s each on 16 vCPUs (AMD EPYC, Intel Xeon).", "melt and quench of the insulator on the channel with PET-MAD, 10 runs (281 atoms): 727 to 2,314 s each on 16 vCPUs (AMD EPYC, Intel Xeon).", "r²SCAN relaxation of the stack in the DFT code, 10 runs (371 atoms): 341 to 900 s each on 16 vCPUs (AMD EPYC, Intel Xeon)."]}